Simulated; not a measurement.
{"formula": "Cu2ZnGeSe4", "space_group": "I-4", "property": "Seebeck coefficient against doping and temperature", "of": {"carriers": "holes"}, "method": {"name": "Boltzmann equation at a constant relaxation time, on HSE06's bands with spin–orbit coupling, as our own script fitted them to its levels and r²SCAN's", "program": "The DFT code and BoltzTraP2 26.3.1", "known_error": "In our tests on 16 doped crystals with gaps under 1 eV in r²SCAN, it missed 66 measured coefficients by 20 μV/K in the median, and nine in ten by under 70."}, "notes": ["BoltzTraP2 interpolated the bands from 292 k-points that symmetry leaves distinct, and misses further points near the edges by about 2 meV.", "Each mass is that of one parabolic band with as many holes and the same conductivity or Seebeck coefficient.", "The values without an axis are for grains of all orientations side by side.", "While one sign of carrier conducts, the coefficient depends on how the relaxation time changes with energy, and not on its length. The second set of values has scattering in proportion to the density of states, which in doped crystals missed measurements by more, nearly always falling short, and sometimes had the wrong sign.", "Doping only moves the Fermi level in the static crystal's bands, which is crude at 10²¹ per cm³. Phonon drag and polarons are left out, and whether the crystal can be so doped or so heated isn't calculated.", "The remaining notes are on the crystal's structure and ground state.", "r²SCAN puts Cu's and Ag's filled d levels too high, so such a compound's gap is typically 0.6 to 1.1 eV too narrow, and can close."], "caution": "Some of these results are doubtful; see the notes after them.", "structure": {"cell": {"a": 5.599, "c": 11.109}, "sites": [["Cu", "2a", 0, 0, 0], ["Cu", "2c", 0, 0.5, 0.25], ["Zn", "2b", 0, 0, 0.5], ["Ge", "2d", 0, 0.5, 0.75], ["Se", "8g", 0.2462, 0.2452, 0.1256]], "relaxed_in": "r²SCAN", "starting_structure": "a calculated one from the Open Quantum Materials Database"}, "values": {"net_doping_per_cm3": [1e+18, 1e+19, 1e+20, 1e+21], "seebeck_coefficient_microvolt_per_K": {"300 K": [468, 280, 131, 53], "600 K": [603, 407, 227, 100], "900 K": [658, 484, 294, 137]}, "seebeck_coefficient_with_scattering_by_density_of_states_microvolt_per_K": {"300 K": [355, 177, 66, 21], "600 K": [493, 299, 135, 42], "900 K": [310, 372, 193, 64]}, "seebeck_coefficient_by_axis_microvolt_per_K": {"a": {"300 K": [480, 288, 128, 54], "600 K": [604, 408, 226, 100], "900 K": [656, 484, 294, 138]}, "c": {"300 K": [450, 268, 136, 51], "600 K": [602, 406, 228, 98], "900 K": [660, 483, 294, 137]}}, "conductivity_over_relaxation_time_1e18_per_ohm_m_s": {"300 K": [0.046, 0.45, 4.1, 36], "600 K": [0.041, 0.4, 3.9, 36], "900 K": [0.038, 0.38, 3.7, 34]}, "conductivity_over_relaxation_time_by_axis_1e18_per_ohm_m_s": {"a": {"300 K": [0.044, 0.43, 4.1, 35], "600 K": [0.039, 0.39, 3.8, 35], "900 K": [0.037, 0.37, 3.6, 33]}, "c": {"300 K": [0.052, 0.49, 4.2, 38], "600 K": [0.043, 0.43, 4.1, 37], "900 K": [0.04, 0.4, 3.9, 36]}}, "undoped_seebeck_coefficient_microvolt_per_K": {"600 K": -534, "900 K": -308}, "undoped_seebeck_coefficient_with_scattering_by_density_of_states_microvolt_per_K": {"600 K": -823, "900 K": -542}, "undoped_seebeck_coefficient_by_axis_microvolt_per_K": {"a": {"600 K": -550, "900 K": -335}, "c": {"600 K": -503, "900 K": -250}}, "undoped_conductivity_over_relaxation_time_1e18_per_ohm_m_s": {"600 K": 0.00021, "900 K": 0.011}, "undoped_conductivity_over_relaxation_time_by_axis_1e18_per_ohm_m_s": {"a": {"600 K": 0.00021, "900 K": 0.011}, "c": {"600 K": 0.00021, "900 K": 0.01}}, "undoped_carriers_of_each_sign_per_cm3": {"600 K": 1000000000000000.0, "900 K": 7e+16}, "fermi_level_below_the_valence_band_top_eV": {"300 K": [-0.06, 0.0, 0.09, 0.29], "600 K": [-0.21, -0.09, 0.05, 0.27], "900 K": [-0.38, -0.2, -0.01, 0.25]}, "conductivity_mass_in_electron_masses": {"300 K": [0.61, 0.62, 0.69, 0.78], "600 K": [0.69, 0.7, 0.72, 0.79], "900 K": [0.75, 0.75, 0.76, 0.83]}, "seebeck_mass_in_electron_masses": {"300 K": [0.82, 0.87, 1.1, 1.8], "600 K": [1.2, 1.2, 1.3, 1.8], "900 K": [1.4, 1.4, 1.5, 1.8]}, "highest_power_factor_over_relaxation_time_1e10_W_per_m_K2_s": {"300 K": 10, "600 K": 35, "900 K": 64}, "doping_at_that_power_factor_per_cm3": {"300 K": 1e+21, "600 K": 1e+21, "900 K": 1e+21}, "seebeck_coefficient_at_that_power_factor_microvolt_per_K": {"300 K": 53, "600 K": 100, "900 K": 137}, "with_a_coefficient_of_at_least_100_microvolt_per_K": {"highest_power_factor_over_relaxation_time_1e10_W_per_m_K2_s": {"300 K": 7.7}, "doping_at_that_power_factor_per_cm3": {"300 K": 2e+20}, "seebeck_coefficient_at_that_power_factor_microvolt_per_K": {"300 K": 101}}, "gap_of_these_bands_eV": 0.99}, "ground_state": {"method": "r²SCAN", "program": "dft", "energy_above_hull_meV_per_atom": 3, "magnetic_order": "none"}, "notes_on_the_results": {"notes": ["The bands are r²SCAN's, corrected by a fit to HSE06's own levels at 36 k-points. Near the edges the fit misses a point that is left out of it by about 5 meV, on average.", "The bands have a gap of 0.99 eV, against a gap of 0.28 eV in r²SCAN with spin–orbit coupling. HSE06 was made self-consistent on a thin k-mesh, which can widen a narrow gap by about 0.05 eV.", "Within 0.3 eV of their top, the valence bands have maxima at Γ (one valley), at Γ (one valley, 0.05 eV lower) and at Γ (one valley, 0.28 eV lower).", "The undoped crystal's own electrons and holes change the coefficient by 10 μV/K or more up to 10¹⁸ per cm³ at 900 K, and the second set's often at heavier doping and lower temperature too. Those values hang on the gap, and on giving electrons and holes the same relaxation time.", "The undoped values hang on the gap, and the coefficient above all on the assumption that electrons and holes have the same relaxation time. At 600 and 900 K they hold only for a perfect crystal, since a real one's defects can outnumber so few carriers. At 600 K the coefficient can be tens of μV/K off, since the sums count no state over 18 kT from the Fermi level. At 300 K the gap is too wide for the sums to give them.", "The highest power factor is sought among the dopings of 10¹⁷ to 10²¹ per cm³ that give the coefficient the carriers' own sign, and leave the Fermi level within 0.5 eV of the gap. At 300, 600 and 900 K it is still rising at one of those limits. At 300 K its coefficient is under 100 μV/K in size, so the carriers' own conduction of heat would leave a poor thermoelectric."]}, "run_times": {"this_property": ["r²SCAN+SOC single point with band energies, 9 runs (8 atoms, 128 k-points): from 11 s (bands at 6 k-points) to 23 s (bands at 62 k-points) on 16 vCPUs (AMD EPYC), summing to 2.8 min.", "Gaussian-process model of a hybrid's correction to the bands, 3 runs: 2 s each on 4 vCPUs (Intel Xeon), summing to 6 s.", "HSE06+SOC single point with band energies, 2 runs (8 atoms, 3×3×3 k-mesh, light settings): 92 s (bands at 12 k-points) and 2.5 min (bands at 18 k-points) on 16 vCPUs (AMD EPYC).", "BoltzTraP2, band interpolation and Boltzmann transport (8 atoms, 10 bands, 292 irreducible k-points): 13 s on 4 vCPUs (Intel Xeon).", "BoltzTraP2, band interpolation and search for valleys (8 atoms, 10 bands, 292 irreducible k-points): 12 s on 4 vCPUs (Intel Xeon).", "Together these used 1.8 vCPU-hours."]}}